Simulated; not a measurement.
{"formula": "Y2CuAg", "space_group": "Amm2", "property": "optical response and colour of a metal", "method": {"name": "r²SCAN", "program": "dft", "known_error": "In our tests on 21 metals, its reflectance near 633 nm missed the measured one by 4 percentage points in the median, but by 19 to 28 in copper, TiN and AuAl₂, and in an earlier test by 38 in VN."}, "notes": ["The spectrum is that of independent particles, without local fields or spin–orbit coupling. The free electrons' damping isn't calculated, but taken as 0.1 eV. The transitions between bands are smeared by 0.1 eV, and their lifetimes, which would smooth peaks and dips, are left out.", "A reflectance is a flat surface's at normal incidence, and the colour is that of its mirror reflection in daylight. They and ε are means over polarisations. The film is free-standing and has that mean ε, and the sunlight is AM1.5G. The sphere is far smaller than the wavelength, and a value for a range is a mean over photon energy. The dip is the lowest clear local minimum from 390 to 750 nm, and its place is only rough.", "r²SCAN puts the filled d bands of Cu and Ag too high, so any transitions from them begin too low, in a true metal by some tenths of an eV.", "The lowest plasmon is taken as the first energy at which ε₁ rises through zero with an ε₂ under 2, or under 5 if that zero is sharp. The strongest peak of energy loss can lie far higher. Over 8 eV ε₁ often grazes zero, so the plasmon can be many eV wide, and another zero could have counted. Its energy hasn't been tested against measurement."], "values": {"unscreened_plasma_energy_of_free_electrons_eV": 3.7, "least_unscreened_plasma_energy_over_polarisations_eV": 3.4, "polarisation_of_plasmon_and_onset": "along b", "lowest_plasmon_eV": 11.61, "interband_onset_eV": null, "reflectance_percent": {"450 nm": 44, "550 nm": 58, "633 nm": 67, "650 nm": 67}, "permittivity_at_633_nm": {"ε1": -11, "ε2": 11}, "dip_in_reflectance": {"wavelength_nm": 400, "reflectance_percent": 35}, "interband_ε2": {"0.5 eV": 71, "0.75 eV": 51, "1 eV": 35, "1.25 eV": 31, "1.5 eV": 21, "2 eV": 10, "3 eV": 5.7, "5 eV": 3.5}, "plasmonic_quality_−ε1/ε2_at_633_nm": 1.0, "colour_CIELAB": {"L*": 81, "a*": 3, "b*": 14, "C*": 15}, "sunlight_absorbed_by_an_opaque_piece_percent": 37, "daylight_through_a_10_nm_film_percent": 45, "width_of_hyperbolic_range_eV": 0.0, "absorption_of_a_small_sphere_in_water_um2_per_um3": {"400 to 700 nm": 30, "700 to 1350 nm": 5.7}, "mean_interband_ε2_from_800_to_2500_nm": 39}, "structure": {"cell": {"a": 4.637, "b": 3.761, "c": 10.64}, "sites": [["Y", "2a", 0, 0, 0], ["Y", "2b", 0.5, 0, 0.28], ["Cu", "2a", 0, 0, 0.7165], ["Ag", "2b", 0.5, 0, 0.5647]], "relaxed_in": "r²SCAN", "starting_structure": "a calculated one from the Alexandria database"}, "ground_state": {"method": "r²SCAN", "program": "dft", "energy_above_hull_meV_per_atom": 40, "magnetic_order": "none"}, "notes_on_the_results": {"notes": ["The free electrons' plasma energy is 3.70 eV (3.7 along a, 4.0 along b and 3.4 along c). The plasmon is given for light polarised along b, where the crystal conducts best. That polarisation's ε₁ first rises through zero at 3.12 eV, but with an ε₂ of 5.6 that is too damped to count as a plasmon. The lowest zero that is sharp, or has little loss, is the plasmon at 11.61 eV.", "Up to 8 eV, the mean ε₂ of the transitions between bands has local peaks of 8.5 at 3.5 eV and 5.9 at 6.3 eV. For light polarised along b, the ε₂ of the transitions between bands is already over 1 at 0.3 eV, the lowest energy that is looked at, so no onset is given. A clear window, in which it stays under 1 just above the plasmon, is looked for only where the plasmon lies under 5 eV.", "At 633 nm, by axis, ε is −5.1 + 7.7i along a, −11 + 12i along b and −18 + 14i along c. Depending on the polarisation, it reflects 56% along a, 68% along b and 77% along c, a contrast of 21 points.", "Between 0.5 and 5 eV, a small sphere of it in water absorbs with its most prominent peak at 4.76 eV, where its cross-section for each volume is 98 μm² per μm³ and ε is −1.6 + 3.7i for the polarisation that absorbs most. The sphere's plasmon needs ε₁ near −3.5 and a small ε₂.", "From 2.32 eV to 3.71 eV, ε₁ is negative for one polarisation and positive for another, and that is the widest of several such stretches. But to count as hyperbolic it has to be larger in size than ε₂ in both, and no such range is 0.05 eV wide. Within that stretch it comes nearest at 2.85 eV, where ε is 3.7 + 6.1i along a, −3.0 + 4.9i along b and −3.6 + 6.1i along c.", "The remaining notes are on the crystal's structure and ground state.", "Another structure of this formula, one built by analogy with a form of Tb₂CuAg, in space group P4/mmm, lies 28 meV per atom below the crystal."]}, "run_times": {"this_property": ["r²SCAN single point with independent-particle optics (4 atoms, 648 k-points, 324-point k-mesh for the optics, 69 bands, k·p interpolation between the k-points): 46 s on 4 vCPUs (Intel Xeon)."]}}